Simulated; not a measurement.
{"stack_from_the_bottom_up": "Rh(111) | about 20 Å of melt-quenched TaN | Rh(111)", "subject": "The electrical resistance and the adhesion of a thin melt-quenched film between two conductors, as at the floor of a via in a chip's wiring.", "series": ["Conductors on both sides of about 20 Å of melt-quenched TaN (what changes is the conductor)", "Films of melt-quenched TaN between two crystals of Rh(111) (what changes is the film's thickness)"], "method": {"structure": "Plane-wave PAW r²SCAN in our DFT code, at 0 K, with a smooth cutoff centred on 510 eV and no spin–orbit coupling. The slab has 246 atoms and 75 Å², with vacuum beyond it and a dipole correction. Its crystals share one plane lattice, at which each bulk was relaxed along the normal. Each lead's outer planes keep that bulk's spacing, and the upper ones move as one block. The rest was relaxed with 12 k-points in the plane and 0.2 eV of Gaussian smearing, without spin.", "search": "The film's atoms were placed at random and heated to 5250 K between frozen leads, at a chosen density, on the learned potential PET-MAD-XS. It was cooled at once or within up to 7 ps (with every mass set to 40 u), and then briefly warmed to 700 K with the leads and its thickness free. Of 45 such quenches, PET-MAD picked the lowest that kept both leads whole and were nowhere much ordered, or else the least ordered. r²SCAN relaxed 3, which can order one further, and its lowest is given. So they're small samples of a very fast quench, chosen against order, and neither the film's lowest form nor a deposited film.", "resistance": "Landauer transmission at zero bias between two semi-infinite perfect crystals, from plane-wave PAW DFT in our DFT code, in r²SCAN, PBEsol and LAK (the meta-GGA of Lebeda, Aschebrock and Kümmel), all on one structure. The junction's potential comes from a slab of 366 atoms, with about 15 Å or more of each crystal, k-points that span 38 Å or more, a Gaussian smearing of 0.1 eV and no search for lower electronic states. Each crystal's potential comes from a bulk run of its own. The plane waves fade out smoothly around 510 eV in r²SCAN, 480 eV in PBEsol and 570 eV in LAK. The conductance per area, G, is averaged over the electrons' energies at 300 K, with the atoms at rest, and is summed over 74 inequivalent k-points in r²SCAN, on a fixed mesh of 12×12. With G₁ and G₂ the perfect crystals' ballistic conductances, the specific resistance is 1/G − (1/G₁ + 1/G₂)/2, a formula that takes the arriving electrons' directions to be randomised. 1 fΩ m² is 10⁻¹⁵ Ω m².", "adhesion": "The stack is parted at the weakest rigid cut that was found, which may run through the film, along one of its faces or just inside a lead. The rigid work of separation leaves each half's atoms as they were. The potentials ranked 80 partings, and r²SCAN their best 2. The relaxed work is the same cut's, and is lowered by any energy that the quenched film frees by rearranging, so that cut or another may relax to much less. The whole film is also parted rigidly from each lead, which strips off any of its light atoms that have bonded to that lead, and can leave one with no neighbour. Each half keeps the stack's plane lattice, and for the relaxed work was shaken and relaxed by r²SCAN, with no search for reconstructions. The energies are single points with 24 k-points and 0.15 eV of smearing, extrapolated to none, each with a search for lower electronic states, which tries other magnetic orders in r²SCAN only. PBEsol and RPBE use r²SCAN's structures, scaled evenly to their own mean volume of the two leads."}, "checks_and_errors": {"resistance": "This method missed its lab check. On sharp joins of 27 pairs of elemental metals, the main method differed from the resistances measured in cold, mostly sputtered multilayers by a factor of 1.8 on average, with 16 too high, and several off by over threefold. A magnet counted by a quarter of the sum of its two spins' resistances. Without the 4 pairs that mix most in those samples the mean factor was 1.6. Where two pairs' measurements differ by over 75%, it ordered them rightly 83% of the time. Through a layer of h-BN it was many orders of magnitude under the one measurement, whose transferred sheet may not have been in clean contact. We found no usable measurement for a conducting liner, a residue or a compound's join. As a second code, SIESTA with TBtrans repeated 88 of our smaller junctions in PBEsol, on the same structures and by the same formula. Of those, 53 had a liner or residue, and 81 were drawn at random. It gave no result on 2 more. It hadn't finished 2 more. Our DFT code's whole resistance differed from SIESTA's by a median 1.9%, and by at most 17%.", "adhesion": "Works of adhesion missed our lab check, on 12 similar pairs, nearly all with Cu. Clean cells at 0 K differed from the measurements, most of which were made hot, by 99% of their size on average (10 too high).", "our_tests_of_these_stacks": "In 12 stacks without a quenched film, longer leads with refined k-points moved the resistance by under 4%, but by 9% through graphene, and in eight denser k-points moved the work by under 1%. The other samples show how much the arrangement matters. No wider repeat or slower quench was tried.", "limits": "Each sample is one small periodic patch, whose atoms are at rest. Semilocal functionals can make an oxide or a nitride conduct too well."}, "layers_in_r²SCAN": {"lower Rh": {"crystal": "fcc", "surface_cells": 12, "principal_strains_in_the_plane_percent": [0.0, 0.0], "strain_along_the_normal_percent": 0.0}, "TaN": {"atoms": {"Ta": 63, "N": 63}, "atoms_per_nm2": 167.9, "range_of_their_heights_A": 18.75}, "upper Rh": {"crystal": "fcc", "surface_cells": 12, "principal_strains_in_the_plane_percent": [0.0, 0.0], "strain_along_the_normal_percent": 0.0, "least_angle_between_its_closest_rows_and_those_of_the_crystal_below_deg": 0, "orientation": "the lower lead's, turned by 180° about the normal"}}, "resistance": {"by_method": {"r²SCAN": {"specific_resistance_fOhm_m2": 8.52, "conductance_per_fOhm_m2": 0.1115, "perfect_crystal's_ballistic_conductance_per_fOhm_m2": 2.22, "percent_of_channels_reflected": 95.0, "change_in_the_resistance_on_every_other_k_point_percent": -1.6}, "PBEsol": {"specific_resistance_fOhm_m2": 7.88, "conductance_per_fOhm_m2": 0.1199, "perfect_crystal's_ballistic_conductance_per_fOhm_m2": 2.2, "percent_of_channels_reflected": 94.5, "change_in_the_resistance_on_every_other_k_point_percent": -0.6}, "LAK": {"specific_resistance_fOhm_m2": 9.09, "conductance_per_fOhm_m2": 0.1049, "perfect_crystal's_ballistic_conductance_per_fOhm_m2": 2.25, "percent_of_channels_reflected": 95.3, "change_in_the_resistance_on_every_other_k_point_percent": -2.8}}, "range_across_methods_as_percent_of_their_mean": 14.2, "what_it_adds_to_a_via_of_10_by_10_nm_in_r²SCAN_ohm": 85.2}, "adhesion": {"the weakest cut": {"rigid_work_of_separation_J_m2": {"r²SCAN": 3.61, "PBEsol": 4.04, "RPBE": 2.88}, "relaxed_work_of_separation_J_m2": {"r²SCAN": 3.41, "PBEsol": 3.92, "RPBE": 2.68}, "where": "The cut leaves the film whole, and tears 12 Rh from the lower lead (whose planes have 12).", "work_functions_of_the_relaxed_faces_in_r²SCAN_eV": {"lower half": 5.12, "upper half": 4.81}}, "lower Rh | TaN": {"rigid_work_of_parting_the_whole_film_from_that_lead_J_m2": {"r²SCAN": 5.78, "PBEsol": 5.96, "RPBE": 4.99}}, "TaN | upper Rh": {"rigid_work_of_parting_the_whole_film_from_that_lead_J_m2": {"r²SCAN": 5.8, "PBEsol": 5.96, "RPBE": 5.01}}}, "other_samples": [{"upper_lead's_orientation": "turned by 180° about the normal from the given form's", "r²SCAN_energy_over_the_given_form_J_m2": 0.768, "r²SCAN_specific_resistance_fOhm_m2": 8.98, "r²SCAN_rigid_work_of_separation_J_m2": 3.58, "r²SCAN_relaxed_work_of_separation_J_m2": 3.38, "notes": ["The film is disordered, apart from any layering.", "The cut leaves the film whole, and tears 12 Rh from the lower lead (whose planes have 12).", "As the halves relaxed, none of the film's 126 atoms moved by over 0.5 Å, and the furthest went 0.3 Å."]}, {"upper_lead's_orientation": "turned by 180° about the normal from the given form's", "r²SCAN_energy_over_the_given_form_J_m2": 1.067, "r²SCAN_specific_resistance_fOhm_m2": 10.3, "r²SCAN_rigid_work_of_separation_J_m2": 3.61, "r²SCAN_relaxed_work_of_separation_J_m2": 3.17, "notes": ["The film is disordered, apart from any layering.", "The cut leaves the film whole, and tears 12 Rh from the lower lead (whose planes have 12).", "As the halves relaxed, 7 of the film's 126 atoms moved by over 0.5 Å, and the furthest went 1.6 Å.", "On parting, 1 Rh of the leads moved by over 1 Å (up to 1.2), and the relaxed work includes whatever that rebuilding gains."]}], "with_copper_for_comparison": {"Cu(111) | about 20 Å of melt-quenched TaN | Cu(111)": {"specific_resistance_fOhm_m2": {"r²SCAN": 6.98, "PBEsol": 6.53, "LAK": 7.48}, "rigid_work_of_separation_J_m2": {"r²SCAN": 2.66, "PBEsol": 2.84, "RPBE": 2.05}, "notes": ["The cut parts the whole film cleanly from the lower lead."]}}, "bonds_and_charges_in_r²SCAN": {"TaN": {"its_atoms": {"Ta": {"atoms": 63, "mean_bader_charge_e": 1.81, "mean_hirshfeld_moment_muB": 0.0}, "N": {"atoms": 63, "mean_bader_charge_e": -1.68, "mean_hirshfeld_moment_muB": 0.0}}, "their_neighbours": {"N-N": {"shortest_A": 2.49}, "N-Rh": {"shortest_A": 2.84}, "N-Ta": {"shortest_A": 1.94, "within_2.59_A": {"for_each_atom": 4.7, "mean_A": 2.16}}, "Ta-N": {"shortest_A": 1.94, "within_2.59_A": {"for_each_atom": 4.7, "mean_A": 2.16}}, "Ta-Rh": {"shortest_A": 2.42, "within_3.44_A": {"for_each_atom": 0.7, "mean_A": 2.75}}, "Ta-Ta": {"shortest_A": 2.73, "within_3.48_A": {"for_each_atom": 7.3, "mean_A": 3.08}}}, "the_leads'_atoms_that_it_touches_beyond_that_range": {"Rh": {"atoms": 24, "mean_bader_charge_e": -0.35, "mean_hirshfeld_moment_muB": -0.01}}}, "the leads' deeper relaxed planes": {"lower Rh": {"Rh": {"atoms": 24, "mean_bader_charge_e": 0.0, "mean_hirshfeld_moment_muB": -0.07}}, "upper Rh": {"Rh": {"atoms": 24, "mean_bader_charge_e": 0.0, "mean_hirshfeld_moment_muB": -0.07}}}, "net_bader_charge_e_per_nm2": {"lower Rh": -5.6, "TaN": 11.2, "upper Rh": -5.6}}, "notes": ["The film is disordered, apart from any layering: in its most ordered slice of 16 heavy atoms, the strongest Bragg peak off the normal has 0.80 of a lattice's amplitude, against 0.73 for random places.", "Of its 63 N atoms, the lower lead bonds to none and the upper to none.", "As the halves relaxed, 1 of the film's 126 atoms moved by over 0.5 Å, and the furthest went 0.7 Å.", "r²SCAN found moments of up to 0.4 μB in the stack, 0.6 μB in the lower half, 0.4 μB in the upper half, 0.6 μB in the rigid lower half and 0.4 μB in the rigid upper half, counting the slab's far faces. The other methods' single points lost them, so those moments may be an artefact of r²SCAN."], "structure": {"about": "The relaxed slab. Its first 24 atoms and its next 24 are perfect crystal, which the lower and the upper lead continue.", "cell_A": [[9.31, 0.0, 0.0], [-4.655, 8.0626, 0.0], [0.0, 0.0, 54.0]], "atoms_A": [["Rh", -3.103, 5.375, 8.694], ["Rh", 1.552, 0.0, 8.694], ["Rh", 1.552, 2.688, 8.694], ["Rh", 1.552, 5.375, 8.694], ["Rh", 6.207, 0.0, 8.694], ["Rh", 6.207, 2.688, 8.694], ["Rh", -0.776, 4.031, 8.694], ["Rh", -0.776, 6.719, 8.694], ["Rh", 3.879, 1.344, 8.694], ["Rh", 3.879, 4.031, 8.694], ["Rh", 3.879, 6.719, 8.694], ["Rh", -0.776, 1.344, 8.694], ["Rh", -3.879, 6.719, 6.5], ["Rh", 0.776, 1.344, 6.5], ["Rh", 0.776, 4.031, 6.5], ["Rh", 0.776, 6.719, 6.5], ["Rh", 5.431, 1.344, 6.5], ["Rh", 5.431, 4.031, 6.5], ["Rh", -1.552, 5.375, 6.5], ["Rh", 3.103, 0.0, 6.5], ["Rh", 3.103, 2.688, 6.5], ["Rh", 3.103, 5.375, 6.5], ["Rh", 7.758, 0.0, 6.5], ["Rh", -1.552, 2.688, 6.5], ["Rh", 6.449, 4.769, 44.628], ["Rh", 6.449, 2.082, 44.628], ["Rh", 1.794, 7.457, 44.628], ["Rh", 1.794, 4.769, 44.628], ["Rh", 1.794, 2.082, 44.628], ["Rh", -2.861, 7.457, 44.628], ["Rh", 4.121, 6.113, 44.628], ["Rh", 4.121, 3.425, 44.628], ["Rh", 4.121, 0.738, 44.628], ["Rh", -0.534, 6.113, 44.628], ["Rh", -0.534, 3.425, 44.628], ["Rh", 8.776, 0.738, 44.628], ["Rh", 5.673, 6.113, 46.823], ["Rh", 5.673, 3.425, 46.823], ["Rh", 5.673, 0.738, 46.823], ["Rh", 1.018, 6.113, 46.823], ["Rh", 1.018, 3.425, 46.823], ["Rh", 1.018, 0.738, 46.823], ["Rh", 3.346, 7.457, 46.823], ["Rh", 3.346, 4.769, 46.823], ["Rh", 3.346, 2.082, 46.823], ["Rh", -1.309, 7.457, 46.823], ["Rh", -1.309, 4.769, 46.823], ["Rh", 8.0, 2.082, 46.823], ["Rh", 8.48, 1.372, 15.431], ["Rh", -0.774, 3.996, 15.138], ["Rh", -0.78, 6.761, 15.302], ["Rh", 3.917, 1.338, 15.365], ["Rh", 3.89, 4.017, 15.478], ["Rh", 3.857, 6.718, 15.387], ["Rh", 1.567, -0.002, 15.246], ["Rh", 1.545, 2.706, 15.21], ["Rh", 1.536, 5.375, 15.454], ["Rh", 6.217, 0.0, 15.288], ["Rh", 6.218, 2.67, 15.306], ["Rh", 6.183, 5.381, 15.198], ["Rh", 7.752, 2.671, 13.005], ["Rh", -1.54, 5.377, 13.008], ["Rh", 3.097, 0.004, 13.03], ["Rh", 3.108, 2.681, 13.075], ["Rh", 3.101, 5.376, 13.12], ["Rh", 7.752, 0.002, 13.081], ["Rh", 0.761, 1.33, 13.054], ["Rh", 0.785, 4.045, 13.022], ["Rh", 0.777, 6.732, 13.082], ["Rh", 5.424, 1.355, 13.059], ["Rh", 5.428, 4.019, 13.074], ["Rh", 5.415, 6.726, 13.046], ["Rh", -2.327, 4.03, 10.845], ["Rh", -2.327, 6.717, 10.852], ["Rh", 2.327, 1.346, 10.857], ["Rh", 2.339, 4.039, 10.87], ["Rh", 2.333, 6.718, 10.865], ["Rh", 6.976, 1.337, 10.848], ["Rh", 0.008, 2.679, 10.851], ["Rh", 0.013, 5.382, 10.858], ["Rh", 4.658, 0.008, 10.864], ["Rh", 4.654, 2.695, 10.864], ["Rh", 4.648, 5.369, 10.874], ["Rh", 4.648, 8.054, 10.865], ["Rh", 8.752, 0.73, 38.005], ["Rh", 4.125, 6.115, 37.964], ["Rh", 4.156, 3.435, 37.844], ["Rh", 4.155, 0.753, 37.876], ["Rh", -0.51, 6.102, 38.031], ["Rh", -0.536, 3.459, 38.118], ["Rh", 6.413, 2.107, 38.05], ["Rh", 1.776, 7.423, 38.036], ["Rh", 1.811, 4.811, 38.012], ["Rh", 1.822, 2.041, 37.945], ["Rh", -2.859, 7.439, 38.068], ["Rh", 6.468, 4.736, 38.18], ["Rh", 8.006, 2.082, 40.273], ["Rh", 3.352, 7.46, 40.274], ["Rh", 3.343, 4.778, 40.237], ["Rh", 3.343, 2.092, 40.219], ["Rh", -1.312, 7.465, 40.236], ["Rh", -1.308, 4.771, 40.329], ["Rh", 5.649, 3.414, 40.299], ["Rh", 5.675, 0.737, 40.249], ["Rh", 1.003, 6.124, 40.28], ["Rh", 1.036, 3.423, 40.271], ["Rh", 1.011, 0.741, 40.258], ["Rh", 5.661, 6.108, 40.305], ["Rh", 7.227, 3.418, 42.478], ["Rh", 7.224, 0.742, 42.455], ["Rh", 2.563, 6.117, 42.459], ["Rh", 2.573, 3.423, 42.456], ["Rh", 2.578, 0.74, 42.444], ["Rh", -2.082, 6.116, 42.473], ["Rh", 4.889, 4.762, 42.468], ["Rh", 4.891, 2.078, 42.46], ["Rh", 0.239, 7.465, 42.462], ["Rh", 0.252, 4.773, 42.477], ["Rh", 0.251, 2.082, 42.46], ["Rh", 4.897, 7.453, 42.468], ["Ta", 3.052, 5.709, 24.729], ["Ta", -3.042, 6.005, 28.58], ["N", 1.681, 3.702, 20.578], ["Ta", 0.798, 1.227, 23.43], ["N", 3.795, 0.824, 34.658], ["Ta", -1.625, 7.441, 33.204], ["N", 6.284, 0.88, 18.406], ["Ta", 0.456, 3.953, 24.397], ["N", 3.541, 2.88, 27.742], ["Ta", 0.725, 6.125, 22.571], ["Ta", 3.079, 2.289, 19.982], ["Ta", -1.234, 2.171, 35.97], ["Ta", 4.233, 2.961, 29.811], ["N", 0.042, 1.778, 28.383], ["Ta", 4.842, 2.518, 17.574], ["N", 7.012, 0.977, 27.056], ["N", 2.583, 1.944, 17.977], ["Ta", -0.01, 5.975, 28.693], ["Ta", 6.798, 2.208, 31.371], ["N", -3.228, 6.077, 32.326], ["Ta", 4.828, 1.991, 22.248], ["N", -0.084, 6.554, 18.502], ["Ta", 0.229, 7.43, 35.792], ["Ta", 7.023, 0.191, 23.169], ["N", 2.969, 6.725, 32.072], ["N", 4.444, 5.984, 34.566], ["N", 3.447, 3.815, 31.662], ["Ta", 0.315, 3.495, 27.135], ["Ta", -4.093, 7.343, 19.778], ["N", 6.193, 1.758, 24.006], ["N", -0.815, 5.546, 23.996], ["N", -2.818, 5.947, 20.967], ["Ta", 1.899, 7.01, 17.635], ["Ta", 7.356, 2.604, 28.476], ["N", 3.621, 6.484, 26.64], ["Ta", 2.99, 4.868, 27.918], ["N", 5.802, 3.872, 22.315], ["Ta", 2.751, 2.793, 25.58], ["N", 3.547, 6.793, 18.738], ["Ta", -3.784, 7.298, 25.515], ["Ta", 6.448, 0.043, 33.279], ["N", 3.063, 0.227, 19.914], ["N", 5.56, 2.151, 33.009], ["Ta", 1.462, 7.526, 30.53], ["N", -1.498, 3.55, 20.346], ["N", 6.198, 3.343, 26.31], ["N", -1.657, 6.549, 35.16], ["N", 2.021, 6.733, 28.647], ["Ta", 3.329, 0.155, 30.522], ["Ta", 5.221, 3.559, 24.445], ["Ta", 5.034, 1.785, 26.871], ["Ta", 4.872, 5.539, 17.509], ["N", 0.04, 0.749, 34.97], ["N", 0.246, 3.454, 35.232], ["N", 6.633, 3.852, 35.058], ["Ta", 0.188, 1.323, 30.674], ["N", 1.192, 4.297, 28.791], ["N", -3.173, 7.229, 17.961], ["N", 2.812, 5.985, 22.411], ["Ta", -1.548, 4.385, 22.308], ["Ta", 5.615, 4.158, 20.146], ["N", 0.076, 8.014, 22.321], ["N", 1.728, 4.638, 26.054], ["N", 5.023, 1.223, 30.442], ["N", 1.549, 6.337, 34.631], ["N", 8.322, 1.22, 32.465], ["Ta", 5.448, 4.185, 33.272], ["N", -3.49, 7.642, 27.455], ["Ta", 3.231, 7.271, 35.737], ["Ta", 0.713, 1.202, 17.368], ["N", -1.632, 6.268, 29.946], ["Ta", 3.255, 2.157, 33.052], ["N", 6.364, 4.169, 18.087], ["N", 8.592, 0.076, 24.459], ["Ta", 4.495, 5.691, 31.065], ["Ta", 0.164, 4.954, 19.861], ["Ta", 2.608, 5.042, 33.383], ["N", -0.543, 2.801, 22.933], ["Ta", 5.216, 0.054, 20.063], ["Ta", -1.935, 7.651, 21.843], ["N", -0.831, 3.273, 30.556], ["N", 6.818, 0.966, 21.254], ["Ta", 1.979, 0.5, 35.752], ["Ta", 1.564, 7.19, 26.624], ["N", 1.357, 7.054, 24.528], ["N", -1.488, 4.539, 27.967], ["Ta", 5.891, 5.677, 35.988], ["Ta", 5.048, 2.32, 35.631], ["N", 3.732, 3.567, 34.515], ["Ta", 2.028, 3.883, 17.515], ["N", 3.836, 4.036, 18.843], ["N", 1.601, 0.76, 32.432], ["Ta", -0.753, 7.497, 24.997], ["Ta", -1.309, 8.017, 17.666], ["Ta", -1.251, 5.11, 17.237], ["N", -0.384, 6.46, 26.745], ["N", 2.263, 1.919, 29.992], ["N", 5.226, 5.61, 24.487], ["Ta", 4.709, 7.612, 33.237], ["N", 5.001, 7.349, 29.892], ["Ta", 1.426, 3.858, 30.792], ["Ta", -0.992, 4.784, 34.393], ["Ta", 2.547, 3.733, 22.603], ["N", 2.746, 1.773, 22.045], ["Ta", 3.855, 7.891, 28.243], ["Ta", -0.714, 1.734, 21.11], ["N", 3.195, 0.886, 26.295], ["Ta", 2.033, 1.332, 28.011], ["Ta", 0.561, 2.397, 33.462], ["N", -4.081, 8.052, 21.76], ["Ta", -1.165, 5.068, 31.566], ["N", 7.531, 0.909, 29.868], ["N", 0.036, 7.177, 32.032], ["Ta", 4.87, 5.797, 22.312], ["N", 0.543, 4.39, 32.679], ["N", 6.553, 0.823, 35.219], ["N", -0.142, 1.167, 19.249], ["Ta", 7.748, 1.957, 25.376], ["Ta", 2.95, 5.473, 20.178], ["N", 4.754, 4.845, 29.147], ["N", 0.579, 2.113, 25.496], ["Ta", 2.125, 3.53, 35.927], ["Ta", 7.596, 2.464, 18.49], ["N", -2.431, 7.917, 23.955], ["N", 0.064, 3.687, 18.083], ["Ta", -1.876, 4.957, 25.913]]}, "run_times": ["r²SCAN relaxation of a bulk crystal, in our DFT code (1 atoms): 6 s on 8 vCPUs (AMD EPYC).", "r²SCAN relaxation of the bulk crystals on their common plane lattice, in our DFT code (1 atoms): 7 s on 8 vCPUs (AMD EPYC).", "melting and quenching of the film with the learned potentials PET-MAD-XS and PET-MAD (246 atoms): 2,518 s on 16 vCPUs (AMD EPYC).", "r²SCAN relaxation of the stack, in our DFT code, 3 runs (246 atoms): 209 to 284 s each on one H200.", "r²SCAN single point, in our DFT code, 28 runs (48 to 246 atoms): 63 to 790 s each on one H200.", "search for the weakest rigid cut with the learned potentials PET-MAD-XS and PET-MAD, 3 runs (246 atoms): 228 to 327 s each on 16 vCPUs (AMD EPYC).", "r²SCAN relaxation of one of the parted halves, in our DFT code, 9 runs (48 to 198 atoms): 12 to 100 s each on one H200.", "PBEsol relaxation of a bulk crystal, in our DFT code (1 atoms): 5 s on 8 vCPUs (AMD EPYC).", "PBEsol single point, in our DFT code, 9 runs (48 to 246 atoms): 17 to 151 s each on one H200.", "RPBE relaxation of a bulk crystal, in our DFT code (1 atoms): 5 s on 8 vCPUs (AMD EPYC).", "RPBE single point, in our DFT code, 9 runs (48 to 246 atoms): 23 to 134 s each on one H200.", "r²SCAN transmission in our DFT code, 3 runs (366 atoms): 233 to 258 s each on one H200.", "PBEsol transmission in our DFT code (366 atoms): 215 s on one H200.", "LAK transmission in our DFT code (366 atoms): 265 s on one H200."]}